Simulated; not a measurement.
{"formula": "Ni3Ge0.5Fe0.5", "space_group": "Pm-3m", "property": "random alloy", "of": {"alloy": "Ni3Ge1-xFex", "x": 0.5}, "method": {"name": "r²SCAN on a special quasirandom cell of 64 atoms, at 0 K and without the entropy of mixing", "program": "The DFT code, and icet 4.0 for the arrangement", "known_error": "We have no test on such alloys, and in our tests on eight alloys of two metals, the mixing energy missed the measured or fitted one by 17 meV per atom on average, and by 48 in Cu–Au."}, "notes": ["Those differ slightly, which adds to the error of any difference between the runs, and can by itself fail a check.", "In our tests on metals, r²SCAN made strong magnets' moments 14% too large on average, and gave moments to many that have no magnetic order, which can also shift a mixing energy.", "The distances are means over each shared site's 12 nearest atoms.", "r²SCAN puts the magnetic metals Cr, Fe and Co too low in energy beside many of their compounds, so one that has been made can seem unstable, most of all where that element is among its competing phases. In our tests, the formation energies of CoSb, Co₂P, Zr₂Co, HfCo₂, FeGe, FeSi and Cr₃Si lay about 0.1 to 0.2 eV per atom above measured ones, but those of Pt's alloys with Cr or Fe (CrPt₃, FePt, FePt₃ and Fe₃Pt) lay about as far below."], "caution": "Some of these results are doubtful; see the notes after them.", "values": {"mixing_energy_meV_per_atom": 19.1, "interaction_parameter_eV_per_shared_site": 0.305, "formation_energy_eV_per_atom": -0.168, "net_spin_moment_μB_per_atom": 0.77, "mean_sizes_of_spin_moments_in_atomic_spheres_μB": {"Ni": 0.57, "Fe": 3.23}, "density_g_per_cm3": 9.1, "volume_Å3_per_atom": 10.96, "volume_above_vegards_law_percent": 0.3, "mean_nearest_neighbour_distances_Å": {"Ni–Ge": 2.5, "Ni–Fe": 2.49}}, "structure": {"cell": {"a": 3.527}, "sites": [["Ni", "3c", 0, 0.5, 0.5], [{"Ge": 0.5, "Fe": 0.5}, "1a", 0, 0, 0]], "relaxed_in": "r²SCAN", "starting_structure": "one between the relaxed Ni3Ge and FeNi3, both begun in the structure of Ni3Ge, which is a calculated one from the Materials Project"}, "ground_state": {"method": "r²SCAN", "program": "dft", "energy_above_hull_meV_per_atom": 19}, "notes_on_the_results": {"notes": ["The mixing energy takes the end members on the cell's own k-points, and would be 18.7 meV per atom with them on their usual meshes. In our tests on small cells of metals, the k-points left errors of up to 4 meV per atom in the mixing energy.", "The cell's spins were started in the ferromagnetic order that was found for FeNi3. No other start was tried, so a lower state may exist, and a real alloy's spins may be disordered. The mixing energy is taken from each end member's own lowest state, which for Ni3Ge has no moments.", "The structure is the supercell's average, in Ni3Ge's symmetry, and the atoms lie up to 0.03 Å from its sites. A learned potential took the relaxation's first steps, and DFT finished it.", "The formation energy is relative to ferromagnetic fcc Ni, ferromagnetic bcc Fe and diamond Ge.", "Another structure of this formula, one from Alexandria in space group P4/mmm, lies 3 meV per atom below the crystal, which counts as a tie, and has nearly the same volume."]}, "run_times": {"this_property": ["r²SCAN single point, 23 runs: from 3 s (4 atoms, 256 k-points, spin-polarised) to 27 s (8 atoms, 432 k-points, spin-polarised, light settings) on 4 vCPUs, summing to 4.3 min.", "r²SCAN single point (64 atoms, 5×5×5 k-mesh, spin-polarised): 6.6 min on 32 vCPUs (AMD EPYC).", "r²SCAN relaxation, 2 runs (4 atoms, 864 k-points, spin-polarised): 9 s (4 steps) and 27 s (5 steps) on 4 vCPUs (AMD EPYC).", "r²SCAN relaxation, 4 runs (spin-polarised): from 8 s (4 atoms, 4,394 k-points, 4 steps) to 13 min (64 atoms, 4×4×4 k-mesh, 5 steps) on 16 vCPUs, summing to 14 min.", "r²SCAN single point with band energies, 2 runs (4 atoms, bands at 176 k-points): 5 s (11×11×11 k-mesh) and 23 s (5,324 k-points, spin-polarised) on 4 vCPUs (AMD EPYC).", "The learned potential PET-OMat, first guess at the structure, which DFT may not use (4 atoms): 7 s on 4 vCPUs (Intel Xeon).", "r²SCAN single point (4 atoms, 686 k-points, spin-polarised, light settings): 8 s on 4 vCPUs (AMD EPYC).", "The learned potential PET-OMat, relaxations of the shaken end members, with the choice of their supercell (64 atoms): 14 s on 4 vCPUs (Intel Xeon).", "icet and the learned potential PET-OMat, search for a special quasirandom structure, and its relaxation to start DFT from (64 atoms): 19 s on 4 vCPUs (Intel Xeon).", "Together these used 7.6 vCPU-hours.", "Its runs, timed or not, include those on its pure end members."]}}